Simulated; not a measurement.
{"formula": "K2NaHgCl5", "space_group": "Cmc2_1", "property": "orbital make-up of the electronic states", "method": {"name": "r²SCAN+rVV10, with Löwdin's projections of the states", "program": "our DFT code", "known_error": "In our tests on 61 crystals, our DFT code and VASP agreed within 0.05 eV on a centre and 1 point on a share nine times in ten, but another choice of orbitals often changes a share by 10 to 60% of itself, and typically moves a centre by 0.1 eV, or by 0.3 for an early metal's d and 0.7 for a metal's p."}, "notes": ["Our DFT code projects the states on free atoms' orbitals, made orthogonal by Löwdin's method, and our own script averages over energy, so counts and shares are approximate.", "A shell's centre is the mean energy of the middle 80% of its filled states, over all its element's atoms, and its marks are the means around their 10% and 90% points. Its count includes its share of the bonds, so a formally empty shell has one too.", "Energies are from the valence-band top, and states are counted down to −17 eV. A shell may have gaps between its marks, so its centre is a mean and needn't be a level. Weight in a distant band can pull a mark far out, and the centre too.", "The shares of the highest filled and the lowest empty state are means over any states that are degenerate with them. Those within 0.3 eV can differ, since a flatter band nearby can outweigh that state.", "These states are calculated without spin–orbit coupling, which would split Hg 5d.", "The remaining notes are on the crystal's structure and ground state.", "The gap of a halide in r²SCAN+rVV10 is typically 25 to 35% too narrow, by our tests."], "caution": "Some of these results are doubtful; see the notes after them.", "structure": {"cell": {"a": 4.172, "b": 17.206, "c": 13.415}, "sites": [["K", "4a", 0, 0.0961, 0], ["K", "4a", 0, 0.1374, 0.3802], ["Na", "4a", 0, 0.4618, 0.223], ["Hg", "4a", 0, 0.219, 0.6556], ["Cl", "4a", 0, 0.0714, 0.6146], ["Cl", "4a", 0, 0.2711, 0.0174], ["Cl", "4a", 0, 0.3056, 0.2882], ["Cl", "4a", 0, 0.3671, 0.6804], ["Cl", "4a", 0, 0.4928, 0.905]], "relaxed_in": "r²SCAN+rVV10", "starting_structure": "a calculated one from the Alexandria database"}, "values": {"filled_shells": {"K 3p": {"electrons_per_atom": 6.0, "centre_eV": -11.3, "lower_mark_eV": -11.4, "upper_mark_eV": -11.2}, "Hg 5d": {"electrons_per_atom": 10.0, "centre_eV": -5.03, "lower_mark_eV": -5.4, "upper_mark_eV": -3.4}, "Cl 3p": {"electrons_per_atom": 5.7, "centre_eV": -1.19, "lower_mark_eV": -2.8, "upper_mark_eV": -0.3}}, "shares_within_0.3_eV_of_the_valence_band_top_percent": {"Cl 3p": 89, "Hg 5d": 10, "the rest": 1}, "shares_within_0.3_eV_of_the_conduction_band_bottom_percent": {"Cl 3p": 29, "the rest": 71}, "shares_of_the_highest_filled_state_percent": {"Cl 3p": 88, "Hg 5d": 11, "the rest": 1}, "shares_of_the_lowest_empty_state_percent": {"Cl 3p": 25, "Hg 5d": 1, "the rest": 75}}, "ground_state": {"method": "r²SCAN+rVV10", "program": "our DFT code", "energy_above_hull_meV_per_atom": 43, "magnetic_order": "none"}, "notes_on_the_results": {"notes": ["The highest energy at which K 3p holds most of the states is −11.05 eV, and the next band begins 5.60 eV above that.", "The rest of the states lies in shells that aren't named, such as most elements' outer s, or in no orbital, as between the atoms. At the conduction-band bottom it is so large that the named shells are a poor description. Most metals' empty p shells aren't projected on, so their neighbours' counts and shares take in part of that weight."]}, "run_times": {"this_property": ["Our DFT code, r²SCAN+rVV10 single point with density of states (18 atoms, 108 k-points, 980-point k-mesh for the density of states): 58 s on 16 vCPUs (AMD EPYC)."]}}